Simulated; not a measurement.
{"material": "amorphous Sb₄₈Te₅₂", "family": "infrared chalcogenide glasses", "design": {"base": "Sb", "second": "Te", "second_percent": 52, "third": null, "third_percent": 0, "fourth": null, "fourth_percent": 0}, "nominal_atomic_percent": {"Sb": 48.0, "Te": 52.0}, "method": "One cell of this glass, which learned potentials quenched from the melt and DFT then relaxed. One cell's values scatter about the glass's. The melts were cooled under a load, which was chosen to bring six trial glasses near their measured densities. So fast a quench leaves more disorder than a real glass has, and the composition may really crystallise or unmix. The cells were relaxed in r²SCAN+rVV10 at one k-point, without spin, first by VASP and then more tightly by our DFT code, which moved this cell's atoms by up to 0.05 Å. The density, the neighbours, the spectrum and HSE06's levels are our DFT code's, of the cells as it left them. The moduli, the formation energy and any dielectric constant are VASP's, of the cells as VASP had left them. A cell counts as relaxed if no force is over 0.15 eV/Å. A learned potential proposes how the ions follow a strain or a field, and directions in which it slides are pinned. That can leave one cell's modulus a fifth too high. The moduli are Voigt's averages, an upper bound. Neighbours are counted within 0.4 Å of the sum of their covalent radii but not across four-membered rings, and their means are over the atoms. The mean bond length averages each kind of bond's median. The formation energy is from the elements' crystals and molecules, whose runs had their own cutoff and k-meshes, with no correction. The electrons' responses are plain r²SCAN's. The spectrum is our DFT code's, of independent electrons on a 2×2×2 mesh, with the empty bands raised by HSE06's shift. Tauc's line is fitted where α is 100,000 to 400,000 per cm. The index is at 1550 nm, from that spectrum alone. The index leaves out the defects' absorption, below the Tauc gap or under 0.25 eV in r²SCAN. A nearly gapless cell's index can be a fifth from the others'. In plain r²SCAN this cell's gap is 0.48 eV at Γ, but 0.25 eV on the spectrum's mesh, so a gap at Γ overstates its band gap.", "check_against_measurements": {"summary": "Against measurements on chalcogenide films and glasses, this method's mean error, and its root-mean-square error in a change, were: density 3% low and 4% (32 cases, and 1 with no value); Young's modulus 14% low and 20% (32 cases); index 7% high and 11% (18 cases); dielectric constant κ 4% high and 24% (8 cases, and 2 with no value); Tauc gap 22% low and 29% (27 cases). Over amorphous materials of all sorts, they were 1% high and 2% for 50 bond lengths, and 1% high and 13% for 53 coordination numbers. Between like materials the Tauc gap did no better than predicting no change. There were too few cases to judge dielectric constant κ. No formation energy or thermal conductivity was compared. The check didn't have our DFT code's relaxation, spectra and levels, so the errors with those are untested.", "properties": {"density": {"bar": "met", "least_change_taken_as_resolved": "10%"}, "Young's modulus": {"bar": "missed, with an error in a change of 20%, against a bar of 13% and 44% for predicting no change", "least_change_taken_as_resolved": "22%"}, "refractive index": {"bar": "missed, with an error in a change of 11%, against a bar of 3.5% and 22% for predicting no change", "least_change_taken_as_resolved": "13%"}, "mean bond length": {"bar": "missed, with an error in a change of 2.7% among films, against a bar of 2% and 22% for predicting no change", "least_change_taken_as_resolved": "4%"}, "mean coordination number": {"bar": "missed, with an error in a change of 13% (15% among films), against a bar of 10% and 69% for predicting no change", "least_change_taken_as_resolved": "17%"}}, "failed": {"Tauc gap, between like materials": "an error in a change of 29%, against a bar of 9% and 24% for predicting no change"}}, "atoms_in_the_cell": {"Sb": 48, "Te": 52}, "density_g_per_cm3": 5.786, "youngs_modulus_gpa": null, "mean_coordination": 2.62, "mean_bond_length_angstrom": 2.876, "formation_energy_ev_per_atom": 0.023, "refractive_index": 4.914, "tauc_gap_ev": 0.523, "bulk_modulus_gpa": null, "shear_modulus_gpa": null, "hse06_gap_between_levels_at_gamma_ev": 0.704, "failures": ["It gave no response to a field. As VASP had left it, its gap in r²SCAN is under 0.25 eV on the spectrum's finer mesh, which is too narrow for a finite field, and its response is left out."], "structure_from_the_learned_potential": {"cubic_cell_side_angstrom": 15.022, "positions_angstrom": {"Sb": [[10.315, 8.354, 3.655], [4.215, 3.189, 8.878], [12.051, 5.086, 5.901], [1.82, 13.693, 5.496], [11.299, 0.889, 9.483], [7.036, 3.983, 2.612], [0.403, 0.055, 11.556], [8.406, 1.804, 14.977], [6.69, 10.348, 6.913], [14.129, 12.491, 8.446], [12.721, 10.878, 1.108], [0.672, 12.303, 12.528], [3.664, 5.058, 12.301], [6.867, 1.142, 3.246], [8.674, 4.656, 4.941], [5.139, 0.427, 12.091], [9.53, 10.73, 7.099], [7.867, 13.366, 9.815], [1.139, 2.539, 0.029], [3.448, 7.468, 5.727], [6.641, 10.469, 3.938], [12.779, 11.631, 4.96], [14.092, 6.466, 0.864], [11.928, 7.175, 14.074], [10.289, 7.801, 6.534], [4.776, 7.741, 9.366], [6.35, 1.22, 6.072], [5.928, 4.837, 10.466], [9.419, 0.403, 12.65], [5.74, 13.247, 4.507], [0.865, 5.854, 13.744], [14.301, 1.107, 6.473], [13.024, 2.898, 8.36], [3.926, 12.114, 10.088], [3.62, 8.475, 1.612], [6.658, 7.669, 0.586], [10.343, 5.542, 10.978], [12.628, 9.187, 10.121], [0.096, 3.825, 3.502], [10.079, 11.25, 13.049], [13.432, 5.254, 12.328], [8.121, 5.548, 12.845], [10.057, 13.596, 1.655], [4.97, 4.162, 14.734], [3.971, 1.355, 3.039], [1.526, 8.555, 13.009], [14.705, 6.203, 6.532], [8.737, 2.056, 8.503]], "Te": [[13.071, 9.535, 13.037], [2.864, 5.69, 8.683], [2.994, 2.168, 11.439], [7.398, 7.486, 3.396], [0.967, 7.294, 4.279], [9.743, 4.464, 14.834], [9.88, 8.259, 10.262], [11.317, 2.31, 11.958], [4.313, 7.882, 12.916], [2.603, 9.066, 7.92], [9.583, 11.332, 4.293], [4.044, 12.28, 6.551], [8.909, 4.855, 8.657], [7.169, 2.465, 11.656], [9.57, 2.005, 5.736], [10.365, 11.869, 10.089], [1.201, 14.39, 8.335], [13.995, 6.722, 9.975], [2.856, 5.076, 1.374], [8.439, 8.285, 13.495], [6.027, 4.067, 6.446], [3.446, 1.211, 5.919], [13.149, 13.298, 2.643], [6.524, 10.855, 10.293], [14.913, 3.052, 10.358], [9.922, 10.49, 0.986], [12.172, 14.171, 6.658], [8.22, 13.463, 7.034], [1.202, 3.753, 6.158], [13.041, 13.664, 11.007], [6.531, 7.531, 7.092], [1.313, 9.714, 0.59], [12.79, 8.977, 6.947], [4.189, 1.465, 14.966], [0.778, 1.25, 2.573], [10.497, 1.429, 1.761], [4.494, 4.542, 3.849], [3.604, 13.488, 2.649], [5.054, 14.655, 9.312], [3.654, 9.851, 4.116], [14.75, 0.183, 14.286], [0.728, 10.689, 10.225], [12.747, 2.609, 4.473], [13.451, 3.73, 0.572], [5.613, 10.287, 0.678], [7.368, 12.385, 13.217], [0.426, 11.128, 5.918], [11.079, 5.504, 3.209], [3.562, 12.493, 12.861], [11.333, 13.661, 14.071], [13.206, 9.165, 3.298], [7.32, 13.877, 0.63]]}}, "structure_relaxed_by_dft": {"cubic_cell_side_angstrom": 15.3, "positions_angstrom": {"Sb": [[10.724, 8.647, 3.65], [4.428, 3.378, 9.148], [12.153, 5.467, 5.949], [1.73, 14.161, 5.788], [11.438, 1.039, 9.763], [7.138, 3.574, 2.726], [0.785, 14.86, 12.229], [8.411, 2.019, 15.261], [6.534, 10.366, 6.84], [14.555, 12.848, 8.863], [12.91, 11.486, 1.148], [1.135, 12.132, 12.907], [3.599, 5.128, 12.517], [6.931, 0.764, 3.717], [8.765, 4.457, 5.076], [5.177, 0.607, 12.322], [9.345, 10.916, 7.229], [8.275, 13.669, 10.056], [1.037, 2.361, 0.046], [3.26, 7.494, 5.53], [6.772, 10.313, 3.889], [12.976, 12.12, 5.172], [14.032, 6.213, 0.793], [12.189, 7.045, 13.996], [10.797, 8.038, 6.511], [4.366, 7.955, 9.312], [6.26, 1.237, 6.453], [5.986, 5.051, 10.851], [9.524, 0.577, 12.963], [5.455, 13.328, 4.034], [0.756, 5.81, 14.009], [14.366, 1.287, 6.646], [13.092, 3.069, 8.567], [4.346, 12.304, 10.325], [4.151, 8.205, 0.982], [7.316, 7.458, 0.875], [10.689, 5.751, 11.048], [12.915, 9.436, 10.398], [14.912, 3.93, 3.572], [10.291, 11.767, 13.248], [13.982, 5.139, 12.058], [8.55, 5.912, 13.055], [9.998, 14.037, 1.703], [4.932, 4.255, 14.941], [3.95, 1.398, 3.208], [1.343, 8.523, 13.263], [14.833, 6.567, 6.491], [8.924, 2.206, 8.796]], "Te": [[13.468, 9.47, 13.491], [2.768, 5.635, 8.845], [2.997, 2.21, 11.465], [7.659, 7.579, 3.705], [0.767, 7.55, 4.159], [9.812, 4.591, 15.148], [10.225, 8.477, 10.468], [11.432, 2.445, 12.236], [4.227, 7.917, 13.233], [2.453, 9.216, 7.643], [9.689, 11.407, 4.479], [4.148, 12.865, 6.469], [9.041, 5.006, 8.841], [7.098, 2.739, 12.047], [9.701, 1.93, 6.044], [10.82, 12.316, 10.429], [1.273, 14.791, 8.602], [14.355, 7.013, 9.997], [2.798, 5.152, 1.294], [9.53, 8.284, 14.391], [6.182, 4.081, 6.472], [3.414, 1.488, 6.076], [13.113, 13.812, 2.84], [6.975, 11.151, 10.508], [15.16, 3.064, 10.474], [10.112, 10.966, 1.018], [12.467, 14.43, 7.0], [8.452, 13.644, 7.243], [0.905, 4.042, 6.096], [13.557, 14.09, 11.302], [6.375, 7.602, 7.333], [1.641, 9.453, 0.61], [13.069, 9.5, 7.239], [4.227, 1.583, 0.01], [0.902, 1.56, 2.774], [10.383, 1.62, 1.884], [4.561, 4.493, 3.646], [3.208, 13.904, 2.577], [5.351, 14.861, 9.638], [3.896, 9.593, 3.716], [0.044, 15.039, 14.937], [0.939, 10.865, 10.43], [12.765, 2.381, 4.55], [13.573, 3.465, 0.335], [6.365, 10.041, 0.438], [7.554, 12.716, 13.361], [0.41, 11.61, 5.912], [11.405, 5.632, 3.237], [3.965, 12.545, 13.108], [11.368, 14.229, 14.408], [13.451, 9.609, 3.186], [7.349, 14.245, 0.517]]}}, "structure_as_vasp_had_left_it": {"cubic_cell_side_angstrom": 15.306, "positions_angstrom": {"Sb": [[10.729, 8.662, 3.656], [4.443, 3.381, 9.134], [12.157, 5.462, 5.959], [1.748, 14.181, 5.789], [11.443, 1.027, 9.772], [7.154, 3.586, 2.712], [0.776, 14.876, 12.239], [8.404, 2.017, 15.267], [6.543, 10.387, 6.847], [14.567, 12.852, 8.853], [12.926, 11.503, 1.14], [1.137, 12.142, 12.922], [3.583, 5.121, 12.509], [6.938, 0.765, 3.689], [8.788, 4.477, 5.068], [5.176, 0.606, 12.333], [9.365, 10.919, 7.238], [8.278, 13.666, 10.066], [1.034, 2.353, 0.049], [3.273, 7.49, 5.544], [6.768, 10.33, 3.883], [12.981, 12.119, 5.168], [14.035, 6.217, 0.802], [12.189, 7.045, 14.001], [10.801, 8.046, 6.525], [4.365, 7.971, 9.327], [6.308, 1.239, 6.445], [5.986, 5.069, 10.849], [9.51, 0.575, 12.954], [5.468, 13.326, 4.061], [0.744, 5.8, 14.009], [14.383, 1.279, 6.656], [13.093, 3.069, 8.569], [4.326, 12.34, 10.313], [4.152, 8.186, 0.971], [7.32, 7.444, 0.878], [10.691, 5.756, 11.048], [12.916, 9.453, 10.4], [14.91, 3.928, 3.573], [10.299, 11.762, 13.253], [13.97, 5.138, 12.053], [8.542, 5.922, 13.059], [10.001, 14.039, 1.699], [4.932, 4.242, 14.934], [3.958, 1.397, 3.216], [1.326, 8.528, 13.27], [14.848, 6.562, 6.501], [8.921, 2.205, 8.81]], "Te": [[13.473, 9.482, 13.504], [2.772, 5.641, 8.844], [2.992, 2.205, 11.452], [7.677, 7.586, 3.715], [0.776, 7.536, 4.156], [9.82, 4.592, 15.147], [10.221, 8.489, 10.47], [11.431, 2.448, 12.245], [4.221, 7.916, 13.235], [2.442, 9.223, 7.65], [9.699, 11.416, 4.481], [4.151, 12.853, 6.494], [9.028, 5.012, 8.844], [7.095, 2.755, 12.064], [9.698, 1.931, 6.05], [10.833, 12.303, 10.428], [1.283, 14.805, 8.617], [14.358, 7.02, 9.995], [2.794, 5.152, 1.282], [9.535, 8.292, 14.401], [6.186, 4.09, 6.465], [3.439, 1.483, 6.088], [13.11, 13.833, 2.842], [6.947, 11.148, 10.5], [15.166, 3.06, 10.478], [10.121, 10.968, 1.018], [12.475, 14.424, 7.018], [8.462, 13.657, 7.245], [0.908, 4.027, 6.104], [13.553, 14.097, 11.303], [6.368, 7.615, 7.334], [1.633, 9.441, 0.622], [13.084, 9.51, 7.24], [4.211, 1.567, 0.005], [0.899, 1.553, 2.782], [10.391, 1.623, 1.881], [4.566, 4.492, 3.64], [3.21, 13.895, 2.604], [5.383, 14.889, 9.635], [3.901, 9.588, 3.716], [0.037, 15.03, 14.957], [0.953, 10.864, 10.442], [12.762, 2.375, 4.564], [13.571, 3.462, 0.353], [6.373, 10.034, 0.436], [7.552, 12.709, 13.358], [0.415, 11.624, 5.92], [11.398, 5.63, 3.239], [3.968, 12.602, 13.109], [11.372, 14.24, 14.401], [13.473, 9.621, 3.183], [7.343, 14.252, 0.512]]}}, "notes_on_the_results": {"why_null": "Values of youngs_modulus_gpa, bulk_modulus_gpa and shear_modulus_gpa that aren't known to be sound are left out."}, "run_times": ["melt and quench on a learned NEP in LAMMPS, and an anneal on PET-MAD-S 1.6, 6 runs (100 atoms): 1,393 to 1,902 s each on 4 vCPUs (AMD EPYC).", "r²SCAN+rVV10 relaxation in our DFT code, 5 runs (100 atoms): 92 to 424 s each on 8 vCPUs (AMD EPYC).", "r²SCAN optical spectrum and HSE06 levels in our DFT code, 5 runs (100 atoms): 138 to 395 s each on 16 vCPUs (AMD EPYC, Intel Xeon)."]}